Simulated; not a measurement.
{"formula": "BaF2", "space_group": "Fm-3m", "property": "the elastic constants, and the bulk, shear and Young's moduli", "method": {"name": "small strains, starting from the crystal as relaxed in RPBE", "program": "our DFT code", "run_in": "RPBE", "as_run": ["Our DFT code strained the relaxed crystal, in RPBE."], "in_general": "The cell is strained slightly along each independent direction, its atoms are relaxed, and the elastic constants are read from the stresses, in the ground state's own method and magnetic order. The moduli are Hill's means for a dense polycrystal at 0 K. They say how a perfect crystal gives at first, and nothing of when it yields or breaks. Our DFT code, VASP or ABINIT gives the forces and stresses, and our own scripts fit the constants to them. Outside our DFT code they also relax the atoms, and they correct VASP's stress for its cutoff."}, "notes": ["Our DFT code strained the relaxed crystal, in RPBE."], "values": {"bulk_modulus_in_GPa": 45, "shear_modulus_in_GPa": 21, "Young's_modulus_in_GPa": 56}, "structure": {"cell": {"a": 6.358}, "sites": [["Ba", "4a", 0, 0, 0], ["F", "8c", 0.25, 0.25, 0.25]], "relaxed_in": "RPBE", "starting_structure": "a measured one from the Crystallography Open Database"}, "notes_on_the_results": {"notes": ["Elastic constants in GPa (atoms relaxed under strains of about 1%): C₁₁ = 78.5, C₁₂ = 28.8, C₄₄ = 19.5.", "A polycrystal, by Hill's mean: bulk modulus 45.4 GPa, shear modulus 21.5 GPa, Young's modulus 55.6 GPa, Poisson's ratio 0.30."]}, "run_times": {"this_calculation": ["Our DFT code, RPBE relaxation in a fixed cell for the elastic constants, 2 runs (3 atoms, 7×7×7 k-mesh, 3 steps): 3 s each on 4 vCPUs (AMD EPYC)."]}}